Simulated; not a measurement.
{"formula": "Mn3PdP2", "space_group": "Pmc2_1", "property": "magnetic moments under pressure", "method": {"name": "r²SCAN, from cells of slightly less and more volume with the shape and atoms relaxed, at 0 K", "program": "dft", "known_error": "In our tests of r²SCAN on three strongly magnetic metals, the net moment's fall with pressure was within 12% of the measured one in two of them, but three times too small in YFe₂, and in 29 crystals whose d ln m/d ln V was 1 or more, another meta-GGA found no magnetic order in half, and typically differed by a factor of two in the rest."}, "notes": ["r²SCAN can give V, Cr or Mn moments that are too large, or that the real metal lacks, and may then make it far too soft. In one test, on ten metals in which a third or more of the atoms were of those elements and had at least 1 μB, three bulk moduli were 24 to 43% below the measured ones, and the rest within 18%.", "The remaining notes are on the crystal's structure and ground state.", "r²SCAN can give a metal moments that are too large, or that the real one lacks, and can choose the wrong order.", "r²SCAN's large moments on Mn made several metals' volumes over 5% too large in our tests."], "structure": {"cell": {"a": 3.696, "b": 7.288, "c": 6.305}, "sites": [["Mn", "2a", 0, 0.0856, 0], ["Mn", "2a", 0, 0.3171, 0.3941], ["Mn", "2b", 0.5, 0.426, 0.0603], ["Pd", "2b", 0.5, 0.174, 0.6799], ["P", "2a", 0, 0.3854, 0.7756], ["P", "2b", 0.5, 0.142, 0.2819]], "relaxed_in": "r²SCAN", "starting_structure": "a guess, made by putting other elements into another crystal's structure, and relaxing or resizing it with learned potentials"}, "values": {"log_moment_slope_with_log_volume": 0.84, "hydrostatic_bulk_modulus_GPa": 95.1}, "ground_state": {"method": "r²SCAN", "program": "dft", "energy_above_hull_meV_per_atom": 0, "magnetic_order": "ferrimagnetic"}, "notes_on_the_results": {"notes": ["With 2% less and more volume (steps of 0.02 in ln V), and the shape and atoms relaxed, in the same magnetic order, the pressure changes by +1.97 and −1.84 GPa, which is a bulk modulus of 95.1 GPa. Each 1% of volume changes a by 0.34%, b by 0.27% and c by 0.39%.", "The integral of the spin density's size, which is 2.02 μB per atom, changes by −1.74% when squeezed and by +1.61% when stretched, so d ln m/d ln V is 0.84. The net moment changes by −0.008 and +0.005 μB per formula unit."]}, "run_times": {"this_property": ["r²SCAN relaxation in a fixed cell, 6 runs (12 atoms, 500 k-points, spin-polarised): from 20 s (2 steps) to 1.8 min (4 steps) on 16 vCPUs, summing to 5.2 min."]}}